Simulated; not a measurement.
{"formula": "Nb5Ru6Ga", "space_group": "C2/m", "property": "electric field gradients and quadrupole couplings", "method": {"name": "r²SCAN", "program": "dft", "known_error": "In our tests on 74 crystals, 83 quadrupole couplings of various elements lay typically 10% from the measured ones, and within 25% four times in five, though small ones can be far off."}, "notes": ["The gradients are for atoms at rest. Vzz is the tensor's principal value of largest size. A coupling is the size of eQVzz/h, for the isotope's tabulated quadrupole moment Q (Stone, IAEA, INDC(NDS)-0833, 2021). A site's number counts its element's sites in the structure's order."], "caution": "Some of these results are doubtful; see the notes after them.", "structure": {"cell": {"a": 14.095, "b": 6.095, "c": 4.449, "beta": 104.96}, "sites": [["Nb", "2a", 0, 0, 0], ["Nb", "4i", 0.1731, 0, 0.6491], ["Nb", "4i", 0.3351, 0, 0.3519], ["Ru", "4h", 0, 0.2486, 0.5], ["Ru", "8j", 0.1582, 0.2505, 0.1333], ["Ga", "2b", 0, 0.5, 0]], "relaxed_in": "r²SCAN", "starting_structure": "a calculated one from the Alexandria database"}, "values": {"sites": {"Nb1": {"Vzz_1e21_V_per_m2": 4.61, "asymmetry": 0.99, "isotope": "93Nb", "quadrupole_coupling_size_MHz": 35.7, "highest_NQR_line_MHz": 5.44}, "Nb2": {"Vzz_1e21_V_per_m2": -1.4, "asymmetry": 0.19, "isotope": "93Nb", "quadrupole_coupling_size_MHz": 10.8, "highest_NQR_line_MHz": 1.8}, "Nb3": {"Vzz_1e21_V_per_m2": -1.8, "asymmetry": 0.52, "isotope": "93Nb", "quadrupole_coupling_size_MHz": 13.9, "highest_NQR_line_MHz": 2.27}, "Ru1": {"Vzz_1e21_V_per_m2": 3.23, "asymmetry": 0.75, "isotope": "101Ru", "quadrupole_coupling_size_MHz": 36.0, "highest_NQR_line_MHz": 9.92}, "Ru2": {"Vzz_1e21_V_per_m2": -2.2, "asymmetry": 0.45, "isotope": "101Ru", "quadrupole_coupling_size_MHz": 24.5, "highest_NQR_line_MHz": 7.1}, "Ga": {"Vzz_1e21_V_per_m2": 1.5, "asymmetry": 0.68, "Vzz_axis": "at 86° to its shortest bond (to Ru)", "isotope": "69Ga", "quadrupole_coupling_size_MHz": 6.18, "highest_NQR_line_MHz": 3.32}}}, "ground_state": {"method": "r²SCAN", "program": "dft", "energy_above_hull_meV_per_atom": 60, "magnetic_order": "none"}, "notes_on_the_results": {"notes": ["By Löwdin's projections, Ga's p orbital along the axis of Vzz holds 0.82 electrons, and the two across it 0.83 each on average. These counts move charge from anions to cations, so they compare only between sites with like neighbours, and to about 0.03 electron. In our tests an imbalance of under 0.2 electron followed the gradient poorly.", "At Nb1, Nb2, Nb3, Ru1 and Ru2, a coarser mesh of k-points may change the gradient by up to a quarter, or by 0.04 × 10²¹ V/m² where it is small.", "Where the asymmetry is near 1, Vzz's sign and axis say little."]}, "run_times": {"this_property": ["r²SCAN single point with electric field gradients, 2 runs (12 atoms): 10 s (540 k-points) and 40 s (1,125 k-points) on 16 vCPUs.", "r²SCAN single point (12 atoms, 540 k-points): 16 s on 16 vCPUs (AMD EPYC).", "Together these used 18 vCPU-minutes."]}}